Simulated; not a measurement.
{"formula": "MgHfWO6", "space_group": "P4_2nm", "property": "Bader charges", "method": {"name": "r²SCAN, with Bader's analysis of the density", "program": "our DFT code", "known_error": "In our tests on over 100 crystals, our DFT code's and VASP's mean charges of an element differed by 0.01 e in the median, and by about 0.3 e at most, in perchlorates, where our DFT code's match a calculation with all the electrons."}, "notes": ["A Bader charge is not an oxidation state: in a salt it's usually smaller, and in an alloy it also counts how the atoms share the space.", "Our own script averages the atoms' charges, and gives any maximum of the density on a bond between two like atoms of a non-metal or metalloid to those atoms.", "The values leave out spin–orbit coupling.", "The remaining notes are on the crystal's structure and ground state.", "The gap in r²SCAN is typically 20 to 30% too narrow, by our tests."], "structure": {"cell": {"a": 4.739, "c": 9.233}, "sites": [["Mg", "2a", 0, 0, 0], ["Hf", "2a", 0, 0, 0.3316], ["W", "2a", 0, 0, 0.6671], ["O", "4c", 0.1904, 0.1904, 0.5132], ["O", "4c", 0.1922, 0.1922, 0.8213], ["O", "4c", 0.2121, 0.2121, 0.17]], "relaxed_in": "r²SCAN", "starting_structure": "a calculated one from the Alexandria database"}, "values": {"mean_charges_e": {"Mg": 1.77, "Hf": 2.75, "W": 3.21, "O": -1.29}, "mean_basin_volumes_Å3": {"Mg": 4.7, "Hf": 9.9, "W": 8.5, "O": 13.4}}, "ground_state": {"method": "r²SCAN", "program": "our DFT code", "energy_above_hull_meV_per_atom": 66, "magnetic_order": "none"}, "run_times": {"this_property": ["Our DFT code, r²SCAN single point with Bader charges (18 atoms, 192 k-points): 26 s on 4 vCPUs (AMD EPYC)."]}}